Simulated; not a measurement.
{"formula": "Pu2(CN2)3", "space_group": "C2/m", "property": "Bader charges", "method": {"name": "r²SCAN, with Bader's analysis of the density", "program": "our DFT code", "known_error": "In our tests on over 100 crystals, our DFT code's and VASP's mean charges of an element differed by 0.01 e in the median, and by about 0.3 e at most, in perchlorates, where our DFT code's match a calculation with all the electrons."}, "notes": ["A Bader charge is not an oxidation state: in a salt it's usually smaller, and in an alloy it also counts how the atoms share the space.", "Our own script averages the atoms' charges, and gives any maximum of the density on a bond between two like atoms of a non-metal or metalloid to those atoms.", "The values leave out spin–orbit coupling.", "The remaining notes are on the crystal's structure and ground state.", "A partly filled 5f shell has several states in r²SCAN, and a calculation can end in one that is up to 0.1 eV per atom above the lowest, with another gap and another ranking of the magnetic orders.", "r²SCAN puts the filled 5f levels of plutonium too high and the empty ones too low, so the real gap may be much wider than r²SCAN's.", "r²SCAN can choose the wrong magnetic order, or give one to a crystal that really has none."], "caution": "The crystal's structure or ground state is in some doubt; see the notes after the results.", "values": {"mean_charges_e": {"Pu": 2.13, "C": 1.77, "N": -1.59}, "mean_basin_volumes_Å3": {"Pu": 19.1, "C": 6.2, "N": 16.1}}, "structure": {"cell": {"a": 14.727, "b": 3.954, "c": 5.304, "beta": 96.78}, "sites": [["Pu", "4i", 0.1352, 0, 0.5759], ["C", "2a", 0, 0, 0], ["C", "4i", 0.3312, 0, 0.9059], ["N", "4i", 0.0112, 0, 0.2325], ["N", "4i", 0.3138, 0, 0.6714], ["N", "4i", 0.3449, 0, 0.1358]], "relaxed_in": "r²SCAN", "starting_structure": "a calculated one, made by putting other elements into a structure from the Materials Project or the Crystallography Open Database and relaxing it with the learned potential PET-OMat"}, "ground_state": {"method": "r²SCAN", "program": "our DFT code", "energy_above_hull_meV_per_atom": 0, "magnetic_order": "antiferromagnetic", "kind_of_order_is_decided_in_this_method": false}, "notes_on_the_results": {"notes": ["The remaining notes are on the crystal's structure and ground state.", "The ground state's moments on plutonium are the spins alone, without the orbital moments that spin–orbit coupling brings. The real moments on plutonium, and their order, may be quite different, or they may vanish.", "The magnetic order is undecided, since the lowest states are too close to rank with confidence.", "The gap depends on the order: in r²SCAN and on the same k-points, another state, with a net moment of 10.0 μB per formula unit, has a gap that is 0.07 eV narrower."]}, "run_times": {"this_property": ["Our DFT code, r²SCAN single point with Bader charges (22 atoms, 120 k-points, spin-polarised): 49 s on 16 vCPUs (Intel Xeon)."]}}